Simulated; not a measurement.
{"formula": "YOF", "space_group": "F-43m", "property": "surface energy and band edges", "of": {"face": "(3 1 1)", "terminations": ["half a plane of Y, with O at 0.41 Å beneath it as cut", "half a plane of Y, with F at 0.41 Å beneath it as cut"]}, "method": {"name": "r²SCAN on a slab", "program": "dft"}, "notes": ["The cut leaves half of one plane on each side, and a face that ends in a whole plane can have very different values.", "The cut breaks 12.5 Y–F (2.33 Å) and 12.5 Y–O (2.33 Å) bonds per nm², for the two new faces together.", "The slab's two sides differ, so its energy and stress are their means, and any pair of numbers is in the order of the terminations.", "The slab is bare and stoichiometric. A learned potential (PET-OMat) chose its cut.", "The remaining notes are on the crystal's structure and ground state.", "The gap in r²SCAN is typically 20 to 30% too narrow, by our tests."], "caution": "Some of these results are doubtful; see the notes after them.", "structure": {"cell": {"a": 5.382}, "sites": [["Y", "4a", 0, 0, 0], ["O", "4c", 0.25, 0.25, 0.25], ["F", "4d", 0.75, 0.75, 0.75]], "relaxed_in": "r²SCAN", "starting_structure": "a calculated one from the Materials Project", "slab": {"atoms": 84, "thickness_A": 22.7, "surface_cell": {"a": 6.59, "b": 7.61, "gamma": 73.2}}}, "values": {"mean_surface_energy_J_per_m2": null, "ionisation_energy_eV": null, "electron_affinity_eV": null}, "ground_state": {"method": "r²SCAN", "program": "dft", "energy_above_hull_meV_per_atom": 47, "magnetic_order": "none"}, "notes_on_the_results": {"notes": ["As cut, the slab has an electric field inside, from a polar cut or from charge that passes between its sides, and it wasn't relaxed. Another termination of this face needn't have one. Such a field tilts a slab's levels, and makes its energy depend on its thickness. So its figures are unreliable, and none is given as a value.", "The remaining notes are on the crystal's structure and ground state.", "The crystal lies 47 meV per atom above another structure of this formula, a measured one (COD 2106385) in space group R-3m."], "on_the_method": {"known_error": "None applies, since it gives no value."}}, "run_times": {"this_property": ["The learned potential PET-OMat, first guess at the structure, which DFT may not use (3 atoms): 8 s on 4 vCPUs (AMD EPYC).", "The learned potential PET-OMat, screening and relaxations of candidate slabs, 5 runs (at most 128 atoms): from 19 s (1 face) to 2.5 min (7 faces) on 16 vCPUs, summing to 6.7 min.", "r²SCAN relaxation in a fixed cell, 6 runs (cell with vacuum): from 11 s (24 atoms, 15 k-points, 6 steps) to 63 s (90 atoms, 6 k-points, 7 steps) on 16 vCPUs (AMD EPYC), summing to 3.0 min.", "r²SCAN single point, 14 runs: from 6 s (3 atoms, 312 k-points) to 39 s (48 atoms, 8 k-points, cell with vacuum) on 4 vCPUs (AMD EPYC), summing to 3.9 min.", "r²SCAN single point, 16 runs: from 12 s (60 atoms, 4 k-points, cell with vacuum) to 5.4 min (84 atoms, 72 k-points, cell with vacuum) on 16 vCPUs (AMD EPYC), summing to 18 min.", "r²SCAN single point with band energies, 3 runs (cell with vacuum): from 26 s (33 atoms, 24 k-points, bands at 33 k-points) to 97 s (90 atoms, 6 k-points, bands at 17 k-points) on 16 vCPUs (AMD EPYC), summing to 3.1 min.", "r²SCAN single point with band energies, 2 runs (3 atoms, bands at 1 k-point): 4 s (5×5×5 k-mesh) and 4 s (6×6×6 k-mesh) on 4 vCPUs (AMD EPYC).", "HSE06 single point with band energies (3 atoms, 5×5×5 k-mesh, bands at 5 k-points): 7 s on 16 vCPUs (AMD EPYC).", "HSE06 single point, 3 runs (cell with vacuum): from 29 s (24 atoms, 12 k-points) to 1.8 min (48 atoms, 8 k-points) on 16 vCPUs (AMD EPYC), summing to 3.3 min.", "Together these used 9.4 vCPU-hours.", "These runs were for 7 cuts of its faces together."]}}